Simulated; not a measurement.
{"formula": "La12Co6Sn", "space_group": "Im-3", "property": "magnetocrystalline anisotropy and orbital moments", "method": {"name": "r²SCAN with spin–orbit coupling, in the projected form, by second variation, summed by tetrahedra", "program": "dft", "known_error": "On 20 ferromagnetic metals in our tests, given their measured structures and orders, it had the measured easy direction for 16 and the anisotropy constant within a factor of two for 10, but another order can reverse its sign. r²SCAN has no unique form for spins that can tilt. On 60 random magnets with small cells, in the DFT code but with smearing, older PAW data and coarser k-meshes, the spin–orbit part in its multicollinear form, which we trust less, differed from the projected form's by a median of 21%, and had the other sign for 6. In the projected form, second variation came within 10% of self-consistent runs for 56 of the 58 of those that had both."}, "notes": ["In the calculated order, spins are parallel out to 2.27 Å, and opposed in 2/3 of the Co–Co pairs at 4.12 Å. The real crystal's pattern can be another.", "The anisotropy is for 0 K, and includes the dipolar energy. We haven't tested the orbital moments against measurements.", "The remaining notes are on the crystal's structure and ground state.", "r²SCAN puts the magnetic metals Cr, Fe and Co too low in energy beside many of their compounds, so one that has been made can seem unstable, most of all where that element is among its competing phases.", "r²SCAN can give a metal moments that are too large, or that the real one lacks, and can choose the wrong order."], "caution": "The crystal's structure or ground state is in some doubt; see the notes after the results.", "values": {"anisotropy_constant_MJ_per_m3": 0.062, "anisotropy_energy_meV_per_magnetic_atom": 0.034, "easy_axis": "c", "hard_axis": "b", "direction_is_clear_of_the_k_point_error": true, "orbital_moments_μB": {"spins along c": {"La": -0.005, "Co": 0.042}, "spins along a": {"La": -0.003, "Co": 0.044}}}, "structure": {"cell": {"a": 10.196}, "sites": [["La", "24g", 0, 0.1913, 0.3103], ["Co", "12e", 0.1111, 0, 0.5], ["Sn", "2a", 0, 0, 0]], "relaxed_in": "r²SCAN", "starting_structure": "a calculated one from the Alexandria database"}, "ground_state": {"method": "r²SCAN", "program": "dft", "energy_above_hull_meV_per_atom": 59, "magnetic_order": "ferrimagnetic", "kind_of_order_is_decided_in_this_method": false}, "notes_on_the_results": {"notes": ["Spin–orbit coupling is added to the collinear state by second variation. In r²SCAN the spin moments within atomic spheres are La 0.00 and −0.08; Co 0.93, 0.85 and −0.96 μB.", "The easiest direction is c. Spins along a cost 0.0342 meV per magnetic atom more, and along b, the hardest, 0.0625. The barrier between the first two is K = 0.062 MJ/m³, to within about 0.013 from the k-points and how they are summed. The order has less symmetry than the crystal, and these directions are for one of its domains.", "In meV per magnetic atom, the energy along a less that along c is made of +0.042 from spin–orbit coupling in second variation with smearing, −0.008 from removing the smearing and +0.000 from the dipolar fields between the atoms (without a sample's shape). Half the change in each element's spin–orbit energy is La +0.025, Co +0.015, Sn +0.001. That splits what two elements cause together equally between them, and would add up to the first part if second order were exact.", "Orbital moments are means over a site's atoms, projected on orthogonalised (Löwdin) atomic orbitals, in second variation, and positive where parallel to the atom's spin.", "The dipolar part is summed over the spin density of the run without spin–orbit coupling. It leaves out each atom's field on itself, taking an atom to be all the points that lie nearest to it. With touching spheres as the atoms, it would be +0.0006 meV per magnetic atom, in place of +0.0002.", "In its projected form, r²SCAN sees the spin density only along the direction that is being tested, so a tilt of the spins away from that direction has no exchange field.", "The finest k-mesh has 1,000 points. The directions' energies are summed on it by tetrahedra, which have no smearing but converge more slowly with the k-mesh. The density, the spin and orbital moments and the elements' shares have a Gaussian smearing of 0.1 eV. The PAW data and the cutoff, of 561 eV, are the defaults of the DFT code.", "The remaining notes are on the crystal's structure and ground state.", "The magnetic order is undecided, since the lowest states are too close to rank with confidence.", "A non-collinear magnetic order, of which none was calculated, is likely to be lower."]}, "run_times": {"this_property": ["r²SCAN single point (19 atoms, 5×5×5 k-mesh, spin-polarised): 1.9 min on 8 vCPUs (Intel Xeon).", "NumPy and SciPy, dipolar sum over the spin density: 24 s on 8 vCPUs (Intel Xeon).", "r²SCAN single point with force-theorem magnetic anisotropy, continued from the converged state (19 atoms, 5×5×5 k-mesh, 10×10×10 k-mesh for the non-self-consistent bands, spin-polarised): 14 min on 8 vCPUs (Intel Xeon).", "Together these used 2.2 vCPU-hours."]}}